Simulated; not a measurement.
{"material": "amorphous Ti₀.₆Mg₀.₄O₁.₆ on 4H-SiC", "family": "amorphous insulators on GaN and silicon carbide", "design": {"channel": "4H-SiC", "host": "Ti", "guest": "Mg", "share": 0.4, "nitrogen": 0}, "what": "one periodic stack of amorphous Ti₀.₆Mg₀.₄O₁.₆ and 4H-SiC(0001), with two interfaces", "formula": "Mg16Ti24C120H24O76Si120", "method": "Quenched from the melt with the learned potential PET-MAD, and partly relaxed in r²SCAN with the channel's inner planes held. The barriers use this stack's line-up, HSE06 edges for the channel, and dielectric-dependent PBE0 edges for the vibrating glass. The channel is two mirrored halves, whose backs are capped with hydrogen and face each other across a gap.", "check_against_measurements": {"summary": "Barriers for holes were compared with 18 photoemission values from three groups, mostly of simple oxides on GaN. A change of insulator within one group's values was 0.63 eV off, against 1.03 eV for predicting no change, but among the metal oxides alone it was hardly better than predicting no change. Barriers for electrons failed the same check (1.6 eV off, no better than no change), and oxynitrides, the interface's own dipole and the other properties are unchecked.", "properties": {"barrier for holes": {"bar": "missed, with an error in a change of 0.63 eV, where 0.5 was allowed and predicting no change gives 1.03", "least_change_taken_as_resolved": "0.65 eV"}}, "failed": {"barrier for electrons": "an error in a change of 1.63 eV, against a bar of 0.50 and 1.60 for predicting no change"}}, "known_limit": "Against 12 measured cases on GaN and SiC, ten of this method's conduction edges were within about 0.8 eV, as often high as low. MgO's was about 3 eV too low, and that of an oxide of Al and Ti 1.5 eV too high. So a change in the barrier for electrons between insulators was no better than predicting none.", "caveats": ["By our own rule, a cell is partly crystallised if its cations' strongest Bragg peak is over half a perfect crystal's. Glassy ones have 0.15 to 0.4 of it, and some lie between.", "The hybrid's gaps of these glasses can miss those of real films by about 2 eV either way. Silica's is 9.9 eV against a measured 8.9 (Afanas'ev and Stesmans, 2000), and MgO's barriers on GaN are 2.3 eV for holes and 0.1 for electrons, against a measured 1.2 and 2.8 (Supardan and colleagues, 2019)."], "quench_ps": 14.1, "partly_crystallised": false, "strongest_bragg_peak_of_the_cations": 0.248, "barriers_ev": {"electrons": 0.105, "holes": 1.94}, "r2scan_gap_at_one_k_point_ev": 1.983, "largest_force_left_ev_angstrom": 0.116, "structure_from_learned_potential": {"lattice_angstrom": [[9.228, 5.328, 0.0], [-9.228, 5.328, 0.0], [0.0, 0.0, 44.668]], "sites_fractional": [["Si", 0.9998, 0.498, 0.6144], ["Si", 0.1674, 0.8309, 0.6142], ["Si", 0.0024, 0.0051, 0.6137], ["Si", 0.1714, 0.3366, 0.6115], ["Si", 0.3319, 0.668, 0.6141], ["Si", 0.3302, 0.1675, 0.614], ["Si", 0.5021, 0.5023, 0.6145], ["Si", 0.6665, 0.8358, 0.6131], ["Si", 0.4986, 0.0009, 0.6149], ["Si", 0.6609, 0.3351, 0.6143], ["Si", 0.8307, 0.6662, 0.6138], ["Si", 0.8293, 0.1663, 0.6139], ["C", 0.1648, 0.6651, 0.5994], ["C", 0.3326, 0.0, 0.6004], ["C", 0.1662, 0.1676, 0.5985], ["C", 0.3371, 0.5046, 0.5995], ["C", 0.4991, 0.8351, 0.5999], ["C", 0.497, 0.3343, 0.5996], ["C", 0.6665, 0.6689, 0.5996], ["C", 0.8341, 0.0022, 0.5999], ["C", 0.6637, 0.1682, 0.6001], ["C", 0.8322, 0.4996, 0.6003], ["C", 0.0003, 0.8348, 0.6009], ["C", 0.999, 0.3314, 0.5997], ["Si", 0.1661, 0.6663, 0.5573], ["Si", 0.3335, 1.0, 0.5577], ["Si", 0.1665, 0.1666, 0.5568], ["Si", 0.3345, 0.5012, 0.5572], ["Si", 0.4996, 0.8336, 0.5574], ["Si", 0.4995, 0.3335, 0.5574], ["Si", 0.6663, 0.6668, 0.5573], ["Si", 0.8337, 0.0006, 0.5573], ["Si", 0.6658, 0.1669, 0.5576], ["Si", 0.8331, 0.4998, 0.5576], ["Si", 0.0001, 0.8335, 0.5577], ["Si", 0.9994, 0.3327, 0.5573], ["C", 0.1667, 0.5, 0.5432], ["C", 0.3333, 0.8333, 0.5432], ["C", 0.1667, 1.0, 0.5432], ["C", 0.3333, 0.3333, 0.5432], ["C", 0.5, 0.6667, 0.5432], ["C", 0.5, 0.1667, 0.5432], ["C", 0.6667, 0.5, 0.5432], ["C", 0.8333, 0.8333, 0.5432], ["C", 0.6667, 1.0, 0.5432], ["C", 0.8333, 0.3333, 0.5432], ["C", 0.0, 0.6667, 0.5432], ["C", 0.0, 0.1667, 0.5432], ["Si", 0.1667, 0.5, 0.5008], ["Si", 0.3333, 0.8333, 0.5008], ["Si", 0.1667, 1.0, 0.5008], ["Si", 0.3333, 0.3333, 0.5008], ["Si", 0.5, 0.6667, 0.5008], ["Si", 0.5, 0.1667, 0.5008], ["Si", 0.6667, 0.5, 0.5008], ["Si", 0.8333, 0.8333, 0.5008], ["Si", 0.6667, 1.0, 0.5008], ["Si", 0.8333, 0.3333, 0.5008], ["Si", 0.0, 0.6667, 0.5008], ["Si", 0.0, 0.1667, 0.5008], ["C", 0.1667, 0.6667, 0.4867], ["C", 0.3333, 0.0, 0.4867], ["C", 0.1667, 0.1667, 0.4867], ["C", 0.3333, 0.5, 0.4867], ["C", 0.5, 0.8333, 0.4867], ["C", 0.5, 0.3333, 0.4867], ["C", 0.6667, 0.6667, 0.4867], ["C", 0.8333, 0.0, 0.4867], ["C", 0.6667, 0.1667, 0.4867], ["C", 0.8333, 0.5, 0.4867], ["C", 0.0, 0.8333, 0.4867], ["C", 0.0, 0.3333, 0.4867], ["Si", 0.1667, 0.6667, 0.4444], ["Si", 0.3333, 0.0, 0.4444], ["Si", 0.1667, 0.1667, 0.4444], ["Si", 0.3333, 0.5, 0.4444], ["Si", 0.5, 0.8333, 0.4444], ["Si", 0.5, 0.3333, 0.4444], ["Si", 0.6667, 0.6667, 0.4444], ["Si", 0.8333, 0.0, 0.4444], ["Si", 0.6667, 0.1667, 0.4444], ["Si", 0.8333, 0.5, 0.4444], ["Si", 0.0, 0.8333, 0.4444], ["Si", 0.0, 0.3333, 0.4444], ["C", 1.0, 0.5, 0.4304], ["C", 0.1667, 0.8333, 0.4304], ["C", 0.0, 0.0, 0.4304], ["C", 0.1667, 0.3333, 0.4304], ["C", 0.3333, 0.6667, 0.4304], ["C", 0.3333, 0.1667, 0.4304], ["C", 0.5, 0.5, 0.4304], ["C", 0.6667, 0.8333, 0.4304], ["C", 0.5, 1.0, 0.4304], ["C", 0.6667, 0.3333, 0.4304], ["C", 0.8333, 0.6667, 0.4304], ["C", 0.8333, 0.1667, 0.4304], ["Si", 1.0, 0.5, 0.388], ["Si", 0.1667, 0.8333, 0.388], ["Si", 0.0, 0.0, 0.388], ["Si", 0.1667, 0.3333, 0.388], ["Si", 0.3333, 0.6667, 0.388], ["Si", 0.3333, 0.1667, 0.388], ["Si", 0.5, 0.5, 0.388], ["Si", 0.6667, 0.8333, 0.388], ["Si", 0.5, 1.0, 0.388], ["Si", 0.6667, 0.3333, 0.388], ["Si", 0.8333, 0.6667, 0.388], ["Si", 0.8333, 0.1667, 0.388], ["C", 0.1667, 0.6667, 0.3739], ["C", 0.3333, 0.0, 0.3739], ["C", 0.1667, 0.1667, 0.3739], ["C", 0.3333, 0.5, 0.3739], ["C", 0.5, 0.8333, 0.3739], ["C", 0.5, 0.3333, 0.3739], ["C", 0.6667, 0.6667, 0.3739], ["C", 0.8333, 0.0, 0.3739], ["C", 0.6667, 0.1667, 0.3739], ["C", 0.8333, 0.5, 0.3739], ["C", 0.0, 0.8333, 0.3739], ["C", 0.0, 0.3333, 0.3739], ["H", 0.1667, 0.6667, 0.35], ["H", 0.3333, 0.0, 0.35], ["H", 0.1667, 0.1667, 0.35], ["H", 0.3333, 0.5, 0.35], ["H", 0.5, 0.8333, 0.35], ["H", 0.5, 0.3333, 0.35], ["H", 0.6667, 0.6667, 0.35], ["H", 0.8333, 0.0, 0.35], ["H", 0.6667, 0.1667, 0.35], ["H", 0.8333, 0.5, 0.35], ["H", 0.0, 0.8333, 0.35], ["H", 0.0, 0.3333, 0.35], ["Si", 0.9992, 0.5036, 0.0003], ["Si", 0.1664, 0.8338, 0.0005], ["Si", 0.0001, 0.0008, 0.9992], ["Si", 0.1649, 0.3367, 0.9987], ["Si", 0.3351, 0.6721, 0.0004], ["Si", 0.3335, 0.1683, 0.9987], ["Si", 0.5013, 0.5019, 0.9999], ["Si", 0.6715, 0.8385, 0.0002], ["Si", 0.5016, 0.0016, 0.0005], ["Si", 0.6657, 0.3385, 0.9998], ["Si", 0.8356, 0.6696, 0.0009], ["Si", 0.8334, 0.1681, 0.0002], ["C", 0.1668, 0.6682, 0.0145], ["C", 0.3339, 0.001, 0.0138], ["C", 0.1663, 0.1693, 0.0127], ["C", 0.3336, 0.5023, 0.0133], ["C", 0.5034, 0.8364, 0.0143], ["C", 0.4986, 0.3347, 0.0142], ["C", 0.6682, 0.6694, 0.0138], ["C", 0.8362, 0.0035, 0.0145], ["C", 0.667, 0.1704, 0.0135], ["C", 0.8331, 0.5024, 0.0145], ["C", 0.001, 0.8358, 0.0144], ["C", 0.9993, 0.3361, 0.0137], ["Si", 0.1666, 0.6668, 0.0565], ["Si", 0.3334, 0.0002, 0.0562], ["Si", 0.1666, 0.1672, 0.0556], ["Si", 0.3332, 0.5, 0.056], ["Si", 0.5007, 0.8338, 0.0565], ["Si", 0.4994, 0.3333, 0.0562], ["Si", 0.6669, 0.6671, 0.0563], ["Si", 0.8341, 0.0007, 0.0565], ["Si", 0.6666, 0.1674, 0.0562], ["Si", 0.8332, 0.5003, 0.0566], ["Si", 0.0002, 0.8339, 0.0565], ["Si", 1.0, 0.3337, 0.0561], ["C", 0.1667, 0.5, 0.0703], ["C", 0.3333, 0.8333, 0.0703], ["C", 0.1667, 1.0, 0.0703], ["C", 0.3333, 0.3333, 0.0703], ["C", 0.5, 0.6667, 0.0703], ["C", 0.5, 0.1667, 0.0703], ["C", 0.6667, 0.5, 0.0703], ["C", 0.8333, 0.8333, 0.0703], ["C", 0.6667, 1.0, 0.0703], ["C", 0.8333, 0.3333, 0.0703], ["C", 0.0, 0.6667, 0.0703], ["C", 0.0, 0.1667, 0.0703], ["Si", 0.1667, 0.5, 0.1127], ["Si", 0.3333, 0.8333, 0.1127], ["Si", 0.1667, 1.0, 0.1127], ["Si", 0.3333, 0.3333, 0.1127], ["Si", 0.5, 0.6667, 0.1127], ["Si", 0.5, 0.1667, 0.1127], ["Si", 0.6667, 0.5, 0.1127], ["Si", 0.8333, 0.8333, 0.1127], ["Si", 0.6667, 1.0, 0.1127], ["Si", 0.8333, 0.3333, 0.1127], ["Si", 0.0, 0.6667, 0.1127], ["Si", 0.0, 0.1667, 0.1127], ["C", 0.1667, 0.6667, 0.1269], ["C", 0.3333, 0.0, 0.1269], ["C", 0.1667, 0.1667, 0.1269], ["C", 0.3333, 0.5, 0.1269], ["C", 0.5, 0.8333, 0.1269], ["C", 0.5, 0.3333, 0.1269], ["C", 0.6667, 0.6667, 0.1269], ["C", 0.8333, 0.0, 0.1269], ["C", 0.6667, 0.1667, 0.1269], ["C", 0.8333, 0.5, 0.1269], ["C", 0.0, 0.8333, 0.1269], ["C", 0.0, 0.3333, 0.1269], ["Si", 0.1667, 0.6667, 0.1691], ["Si", 0.3333, 0.0, 0.1691], ["Si", 0.1667, 0.1667, 0.1691], ["Si", 0.3333, 0.5, 0.1691], ["Si", 0.5, 0.8333, 0.1691], ["Si", 0.5, 0.3333, 0.1691], ["Si", 0.6667, 0.6667, 0.1691], ["Si", 0.8333, 0.0, 0.1691], ["Si", 0.6667, 0.1667, 0.1691], ["Si", 0.8333, 0.5, 0.1691], ["Si", 0.0, 0.8333, 0.1691], ["Si", 0.0, 0.3333, 0.1691], ["C", 1.0, 0.5, 0.1831], ["C", 0.1667, 0.8333, 0.1831], ["C", 0.0, 0.0, 0.1831], ["C", 0.1667, 0.3333, 0.1831], ["C", 0.3333, 0.6667, 0.1831], ["C", 0.3333, 0.1667, 0.1831], ["C", 0.5, 0.5, 0.1831], ["C", 0.6667, 0.8333, 0.1831], ["C", 0.5, 1.0, 0.1831], ["C", 0.6667, 0.3333, 0.1831], ["C", 0.8333, 0.6667, 0.1831], ["C", 0.8333, 0.1667, 0.1831], ["Si", 1.0, 0.5, 0.2255], ["Si", 0.1667, 0.8333, 0.2255], ["Si", 0.0, 0.0, 0.2255], ["Si", 0.1667, 0.3333, 0.2255], ["Si", 0.3333, 0.6667, 0.2255], ["Si", 0.3333, 0.1667, 0.2255], ["Si", 0.5, 0.5, 0.2255], ["Si", 0.6667, 0.8333, 0.2255], ["Si", 0.5, 1.0, 0.2255], ["Si", 0.6667, 0.3333, 0.2255], ["Si", 0.8333, 0.6667, 0.2255], ["Si", 0.8333, 0.1667, 0.2255], ["C", 0.1667, 0.6667, 0.2396], ["C", 0.3333, 0.0, 0.2396], ["C", 0.1667, 0.1667, 0.2396], ["C", 0.3333, 0.5, 0.2396], ["C", 0.5, 0.8333, 0.2396], ["C", 0.5, 0.3333, 0.2396], ["C", 0.6667, 0.6667, 0.2396], ["C", 0.8333, 0.0, 0.2396], ["C", 0.6667, 0.1667, 0.2396], ["C", 0.8333, 0.5, 0.2396], ["C", 0.0, 0.8333, 0.2396], ["C", 0.0, 0.3333, 0.2396], ["H", 0.1667, 0.6667, 0.2635], ["H", 0.3333, 0.0, 0.2635], ["H", 0.1667, 0.1667, 0.2635], ["H", 0.3333, 0.5, 0.2635], ["H", 0.5, 0.8333, 0.2635], ["H", 0.5, 0.3333, 0.2635], ["H", 0.6667, 0.6667, 0.2635], ["H", 0.8333, 0.0, 0.2635], ["H", 0.6667, 0.1667, 0.2635], ["H", 0.8333, 0.5, 0.2635], ["H", 0.0, 0.8333, 0.2635], ["H", 0.0, 0.3333, 0.2635], ["Ti", 0.8109, 0.8442, 0.7234], ["O", 0.4191, 0.916, 0.8634], ["O", 0.6902, 0.8131, 0.8664], ["O", 0.5249, 0.5108, 0.6511], ["Mg", 0.7796, 0.3004, 0.8842], ["Ti", 0.4547, 0.7247, 0.7308], ["O", 0.0551, 0.7249, 0.7631], ["O", 0.3322, 0.1592, 0.9626], ["Ti", 0.261, 0.8608, 0.8449], ["O", 0.6325, 0.8378, 0.75], ["O", 0.1091, 0.6822, 0.863], ["O", 0.4034, 0.532, 0.7282], ["O", 0.0587, 0.2751, 0.6948], ["O", 0.4354, 0.3189, 0.7694], ["Mg", 0.3361, 0.5107, 0.9446], ["O", 0.1282, 0.9374, 0.8529], ["O", 0.1394, 0.1484, 0.8046], ["O", 0.949, 0.4142, 0.739], ["O", 0.3165, 0.1687, 0.65], ["Ti", 0.6606, 0.5021, 0.9355], ["O", 0.9908, 0.5071, 0.9633], ["O", 0.1591, 0.8256, 0.9637], ["O", 0.2827, 0.0247, 0.7648], ["O", 0.2303, 0.5188, 0.8471], ["Ti", 0.6576, 0.6891, 0.8342], ["O", 0.6075, 0.2808, 0.8603], ["O", 0.3644, 0.2722, 0.8334], ["Mg", 0.1531, 0.9075, 0.7337], ["O", 0.4983, 0.9952, 0.6524], ["Mg", 0.4998, 0.1782, 0.9363], ["Ti", 0.4792, 0.3384, 0.8679], ["O", 0.9855, 0.8247, 0.9149], ["O", 0.2227, 0.6544, 0.705], ["O", 0.0075, 0.1191, 0.8615], ["O", 0.5924, 0.0151, 0.7944], ["O", 0.5151, 0.8554, 0.9172], ["Mg", 0.1635, 0.4887, 0.6743], ["O", 0.7496, 0.1335, 0.8565], ["O", 0.6792, 0.6771, 0.9198], ["O", 0.1618, 0.6835, 0.9178], ["O", 0.6725, 0.8572, 0.6499], ["O", 0.6563, 0.3512, 0.9633], ["Ti", 0.1603, 0.5499, 0.8837], ["Mg", 0.8184, 0.3416, 0.6707], ["Mg", 0.8964, 0.209, 0.7239], ["O", 0.7638, 0.5092, 0.7631], ["O", 0.5366, 0.3637, 0.9121], ["Mg", 0.9678, 0.752, 0.8684], ["O", 0.159, 0.3514, 0.9621], ["O", 0.8866, 0.1371, 0.7676], ["O", 0.7991, 0.0016, 0.705], ["O", 0.5017, 0.8546, 0.6981], ["O", 0.9898, 0.8875, 0.7097], ["O", 0.501, 0.6549, 0.811], ["Ti", 0.8825, 0.6804, 0.78], ["O", 0.5466, 0.3723, 0.7078], ["Ti", 0.815, 0.0125, 0.8569], ["Ti", 0.6608, 0.5253, 0.6794], ["Ti", 0.7801, 0.4046, 0.7295], ["O", 0.8143, 0.987, 0.9128], ["Ti", 0.0837, 0.2559, 0.7805], ["O", 0.7819, 0.9297, 0.8176], ["O", 0.3208, 0.5636, 0.9037], ["O", 0.9999, 0.4793, 0.6506], ["O", 0.7238, 0.2265, 0.7086], ["O", 0.3386, 0.6816, 0.9641], ["O", 0.3052, 0.9541, 0.7015], ["O", 0.277, 0.7547, 0.8125], ["O", 0.3188, 0.6669, 0.6504], ["Ti", 0.346, 0.8357, 0.9336], ["Mg", 0.1727, 0.9999, 0.938], ["O", 0.0157, 0.0163, 0.6512], ["Ti", 0.1806, 0.1305, 0.8528], ["Mg", 0.9848, 0.3367, 0.9412], ["Ti", 0.3822, 0.3527, 0.7329], ["O", 0.6958, 0.859, 0.9637], ["O", 0.3452, 0.7421, 0.7582], ["Mg", 0.9989, 0.8304, 0.6688], ["O", 0.8401, 0.6693, 0.9637], ["O", 0.8328, 0.1657, 0.9635], ["Mg", 0.5598, 0.0919, 0.8385], ["O", 0.5611, 0.5399, 0.8614], ["O", 0.8379, 0.5309, 0.9138], ["Ti", 0.3026, 0.598, 0.8118], ["O", 0.288, 0.2026, 0.8857], ["O", 0.5045, 0.505, 0.9631], ["O", 0.8051, 0.1581, 0.651], ["O", 0.1796, 0.2667, 0.7494], ["Ti", 0.9934, 0.6566, 0.9357], ["O", 0.9968, 0.9842, 0.9623], ["O", 0.6761, 0.1672, 0.9175], ["Ti", 0.3203, 0.1596, 0.7931], ["Ti", 0.6775, 0.0193, 0.9346], ["Ti", 0.144, 0.1915, 0.675], ["Mg", 0.5298, 0.6935, 0.894], ["Ti", 0.7213, 0.9698, 0.7823], ["O", 0.1665, 0.822, 0.6512], ["Ti", 0.6714, 0.987, 0.6751], ["O", 0.6535, 0.3407, 0.6511], ["O", 0.5076, 0.9984, 0.9634], ["O", 0.8266, 0.5147, 0.6964], ["Ti", 0.8346, 0.8511, 0.9343], ["O", 0.8258, 0.6685, 0.6505], ["O", 0.1617, 0.4579, 0.7866], ["Mg", 0.1309, 0.5921, 0.7496], ["O", 0.1935, 0.3459, 0.648], ["O", 0.9968, 0.3927, 0.8974], ["O", 0.3713, 0.0427, 0.8175], ["O", 0.6914, 0.6826, 0.7034], ["Mg", 0.4308, 0.1663, 0.6843], ["O", 0.8527, 0.8184, 0.7633], ["O", 0.8281, 0.6845, 0.8238], ["Mg", 0.3784, 0.9176, 0.7823], ["O", 0.337, 0.9851, 0.92], ["O", 0.272, 0.2041, 0.704], ["Ti", 0.3142, 0.8155, 0.6805]]}, "structure_after_r2scan": {"lattice_angstrom": [[9.228, 5.328, 0.0], [-9.228, 5.328, 0.0], [0.0, 0.0, 44.668]], "sites_fractional": [["Si", 0.0001, 0.4959, 0.6139], ["Si", 0.1675, 0.8285, 0.6137], ["Si", 0.0017, 0.0027, 0.6132], ["Si", 0.1708, 0.3338, 0.6112], ["Si", 0.3316, 0.6657, 0.6135], ["Si", 0.3299, 0.1652, 0.6135], ["Si", 0.5011, 0.4993, 0.6139], ["Si", 0.6657, 0.8344, 0.6131], ["Si", 0.4981, 0.9993, 0.6147], ["Si", 0.6616, 0.3334, 0.6134], ["Si", 0.8298, 0.6632, 0.6135], ["Si", 0.8294, 0.1637, 0.6132], ["C", 0.1647, 0.6633, 0.599], ["C", 0.3323, 0.9982, 0.6002], ["C", 0.1658, 0.1655, 0.5983], ["C", 0.3364, 0.5023, 0.5993], ["C", 0.4988, 0.8336, 0.5999], ["C", 0.4968, 0.332, 0.5992], ["C", 0.6659, 0.6674, 0.5997], ["C", 0.8336, 0.9996, 0.5996], ["C", 0.6637, 0.1662, 0.5999], ["C", 0.8327, 0.4982, 0.5998], ["C", 0.9998, 0.8325, 0.6008], ["C", 0.9991, 0.3294, 0.5994], ["Si", 0.1661, 0.6659, 0.5572], ["Si", 0.3335, 0.9996, 0.5576], ["Si", 0.1664, 0.1662, 0.5566], ["Si", 0.3345, 0.5008, 0.5571], ["Si", 0.4995, 0.8334, 0.5574], ["Si", 0.4993, 0.3331, 0.5572], ["Si", 0.6662, 0.6667, 0.5573], ["Si", 0.8336, 0.0001, 0.5572], ["Si", 0.6657, 0.1665, 0.5574], ["Si", 0.8334, 0.4996, 0.5575], ["Si", 0.0, 0.8331, 0.5576], ["Si", 0.9994, 0.3323, 0.5572], ["C", 0.1667, 0.5, 0.5432], ["C", 0.3333, 0.8333, 0.5432], ["C", 0.1667, 1.0, 0.5432], ["C", 0.3333, 0.3333, 0.5432], ["C", 0.5, 0.6667, 0.5432], ["C", 0.5, 0.1667, 0.5432], ["C", 0.6667, 0.5, 0.5432], ["C", 0.8333, 0.8333, 0.5432], ["C", 0.6667, 1.0, 0.5432], ["C", 0.8333, 0.3333, 0.5432], ["C", 0.0, 0.6667, 0.5432], ["C", 0.0, 0.1667, 0.5432], ["Si", 0.1667, 0.5, 0.5008], ["Si", 0.3333, 0.8333, 0.5008], ["Si", 0.1667, 1.0, 0.5008], ["Si", 0.3333, 0.3333, 0.5008], ["Si", 0.5, 0.6667, 0.5008], ["Si", 0.5, 0.1667, 0.5008], ["Si", 0.6667, 0.5, 0.5008], ["Si", 0.8333, 0.8333, 0.5008], ["Si", 0.6667, 1.0, 0.5008], ["Si", 0.8333, 0.3333, 0.5008], ["Si", 0.0, 0.6667, 0.5008], ["Si", 0.0, 0.1667, 0.5008], ["C", 0.1667, 0.6667, 0.4867], ["C", 0.3333, 0.0, 0.4867], ["C", 0.1667, 0.1667, 0.4867], ["C", 0.3333, 0.5, 0.4867], ["C", 0.5, 0.8333, 0.4867], ["C", 0.5, 0.3333, 0.4867], ["C", 0.6667, 0.6667, 0.4867], ["C", 0.8333, 0.0, 0.4867], ["C", 0.6667, 0.1667, 0.4867], ["C", 0.8333, 0.5, 0.4867], ["C", 0.0, 0.8333, 0.4867], ["C", 0.0, 0.3333, 0.4867], ["Si", 0.1667, 0.6667, 0.4444], ["Si", 0.3333, 0.0, 0.4444], ["Si", 0.1667, 0.1667, 0.4444], ["Si", 0.3333, 0.5, 0.4444], ["Si", 0.5, 0.8333, 0.4444], ["Si", 0.5, 0.3333, 0.4444], ["Si", 0.6667, 0.6667, 0.4444], ["Si", 0.8333, 0.0, 0.4444], ["Si", 0.6667, 0.1667, 0.4444], ["Si", 0.8333, 0.5, 0.4444], ["Si", 0.0, 0.8333, 0.4444], ["Si", 0.0, 0.3333, 0.4444], ["C", 1.0, 0.5, 0.4304], ["C", 0.1667, 0.8333, 0.4304], ["C", 0.0, 0.0, 0.4304], ["C", 0.1667, 0.3333, 0.4304], ["C", 0.3333, 0.6667, 0.4304], ["C", 0.3333, 0.1667, 0.4304], ["C", 0.5, 0.5, 0.4304], ["C", 0.6667, 0.8333, 0.4304], ["C", 0.5, 1.0, 0.4304], ["C", 0.6667, 0.3333, 0.4304], ["C", 0.8333, 0.6667, 0.4304], ["C", 0.8333, 0.1667, 0.4304], ["Si", 1.0, 0.5, 0.388], ["Si", 0.1667, 0.8333, 0.388], ["Si", 0.0, 0.0, 0.388], ["Si", 0.1667, 0.3333, 0.388], ["Si", 0.3333, 0.6667, 0.388], ["Si", 0.3333, 0.1667, 0.388], ["Si", 0.5, 0.5, 0.388], ["Si", 0.6667, 0.8333, 0.388], ["Si", 0.5, 1.0, 0.388], ["Si", 0.6667, 0.3333, 0.388], ["Si", 0.8333, 0.6667, 0.388], ["Si", 0.8333, 0.1667, 0.388], ["C", 0.1667, 0.6667, 0.3739], ["C", 0.3333, 0.0, 0.3739], ["C", 0.1667, 0.1667, 0.3739], ["C", 0.3333, 0.5, 0.3739], ["C", 0.5, 0.8333, 0.3739], ["C", 0.5, 0.3333, 0.3739], ["C", 0.6667, 0.6667, 0.3739], ["C", 0.8333, 0.0, 0.3739], ["C", 0.6667, 0.1667, 0.3739], ["C", 0.8333, 0.5, 0.3739], ["C", 0.0, 0.8333, 0.3739], ["C", 0.0, 0.3333, 0.3739], ["H", 0.1667, 0.6667, 0.35], ["H", 0.3333, 0.0, 0.35], ["H", 0.1667, 0.1667, 0.35], ["H", 0.3333, 0.5, 0.35], ["H", 0.5, 0.8333, 0.35], ["H", 0.5, 0.3333, 0.35], ["H", 0.6667, 0.6667, 0.35], ["H", 0.8333, 0.0, 0.35], ["H", 0.6667, 0.1667, 0.35], ["H", 0.8333, 0.5, 0.35], ["H", 0.0, 0.8333, 0.35], ["H", 0.0, 0.3333, 0.35], ["Si", 0.9989, 0.5006, 0.0011], ["Si", 0.1667, 0.8325, 0.0011], ["Si", 0.9999, 0.9996, 0.9997], ["Si", 0.1648, 0.3344, 0.9987], ["Si", 0.3345, 0.67, 0.0004], ["Si", 0.3339, 0.1669, 0.9987], ["Si", 0.5018, 0.5001, 0.9997], ["Si", 0.6709, 0.8365, 0.0005], ["Si", 0.5014, 0.9998, 0.0005], ["Si", 0.666, 0.3368, 0.9997], ["Si", 0.835, 0.6679, 0.0015], ["Si", 0.8324, 0.1654, 0.0002], ["C", 0.1666, 0.6663, 0.0146], ["C", 0.3342, 0.9999, 0.0138], ["C", 0.1669, 0.168, 0.0127], ["C", 0.3339, 0.5007, 0.013], ["C", 0.5027, 0.8345, 0.0142], ["C", 0.4991, 0.3333, 0.014], ["C", 0.6676, 0.6676, 0.0139], ["C", 0.8356, 0.0017, 0.0146], ["C", 0.6668, 0.1688, 0.0134], ["C", 0.833, 0.5006, 0.0146], ["C", 0.001, 0.8344, 0.0146], ["C", 0.999, 0.3334, 0.0137], ["Si", 0.1666, 0.6665, 0.0566], ["Si", 0.3336, 0.0001, 0.0562], ["Si", 0.1667, 0.167, 0.0556], ["Si", 0.3334, 0.4997, 0.0559], ["Si", 0.5006, 0.8335, 0.0564], ["Si", 0.4995, 0.333, 0.0561], ["Si", 0.6666, 0.6667, 0.0563], ["Si", 0.834, 0.0004, 0.0565], ["Si", 0.6665, 0.1671, 0.0561], ["Si", 0.833, 0.4998, 0.0566], ["Si", 0.0002, 0.8336, 0.0566], ["Si", 0.9998, 0.3331, 0.0562], ["C", 0.1667, 0.5, 0.0703], ["C", 0.3333, 0.8333, 0.0703], ["C", 0.1667, 1.0, 0.0703], ["C", 0.3333, 0.3333, 0.0703], ["C", 0.5, 0.6667, 0.0703], ["C", 0.5, 0.1667, 0.0703], ["C", 0.6667, 0.5, 0.0703], ["C", 0.8333, 0.8333, 0.0703], ["C", 0.6667, 1.0, 0.0703], ["C", 0.8333, 0.3333, 0.0703], ["C", 0.0, 0.6667, 0.0703], ["C", 0.0, 0.1667, 0.0703], ["Si", 0.1667, 0.5, 0.1127], ["Si", 0.3333, 0.8333, 0.1127], ["Si", 0.1667, 1.0, 0.1127], ["Si", 0.3333, 0.3333, 0.1127], ["Si", 0.5, 0.6667, 0.1127], ["Si", 0.5, 0.1667, 0.1127], ["Si", 0.6667, 0.5, 0.1127], ["Si", 0.8333, 0.8333, 0.1127], ["Si", 0.6667, 1.0, 0.1127], ["Si", 0.8333, 0.3333, 0.1127], ["Si", 0.0, 0.6667, 0.1127], ["Si", 0.0, 0.1667, 0.1127], ["C", 0.1667, 0.6667, 0.1269], ["C", 0.3333, 0.0, 0.1269], ["C", 0.1667, 0.1667, 0.1269], ["C", 0.3333, 0.5, 0.1269], ["C", 0.5, 0.8333, 0.1269], ["C", 0.5, 0.3333, 0.1269], ["C", 0.6667, 0.6667, 0.1269], ["C", 0.8333, 0.0, 0.1269], ["C", 0.6667, 0.1667, 0.1269], ["C", 0.8333, 0.5, 0.1269], ["C", 0.0, 0.8333, 0.1269], ["C", 0.0, 0.3333, 0.1269], ["Si", 0.1667, 0.6667, 0.1691], ["Si", 0.3333, 0.0, 0.1691], ["Si", 0.1667, 0.1667, 0.1691], ["Si", 0.3333, 0.5, 0.1691], ["Si", 0.5, 0.8333, 0.1691], ["Si", 0.5, 0.3333, 0.1691], ["Si", 0.6667, 0.6667, 0.1691], ["Si", 0.8333, 0.0, 0.1691], ["Si", 0.6667, 0.1667, 0.1691], ["Si", 0.8333, 0.5, 0.1691], ["Si", 0.0, 0.8333, 0.1691], ["Si", 0.0, 0.3333, 0.1691], ["C", 1.0, 0.5, 0.1831], ["C", 0.1667, 0.8333, 0.1831], ["C", 0.0, 0.0, 0.1831], ["C", 0.1667, 0.3333, 0.1831], ["C", 0.3333, 0.6667, 0.1831], ["C", 0.3333, 0.1667, 0.1831], ["C", 0.5, 0.5, 0.1831], ["C", 0.6667, 0.8333, 0.1831], ["C", 0.5, 1.0, 0.1831], ["C", 0.6667, 0.3333, 0.1831], ["C", 0.8333, 0.6667, 0.1831], ["C", 0.8333, 0.1667, 0.1831], ["Si", 1.0, 0.5, 0.2255], ["Si", 0.1667, 0.8333, 0.2255], ["Si", 0.0, 0.0, 0.2255], ["Si", 0.1667, 0.3333, 0.2255], ["Si", 0.3333, 0.6667, 0.2255], ["Si", 0.3333, 0.1667, 0.2255], ["Si", 0.5, 0.5, 0.2255], ["Si", 0.6667, 0.8333, 0.2255], ["Si", 0.5, 1.0, 0.2255], ["Si", 0.6667, 0.3333, 0.2255], ["Si", 0.8333, 0.6667, 0.2255], ["Si", 0.8333, 0.1667, 0.2255], ["C", 0.1667, 0.6667, 0.2396], ["C", 0.3333, 0.0, 0.2396], ["C", 0.1667, 0.1667, 0.2396], ["C", 0.3333, 0.5, 0.2396], ["C", 0.5, 0.8333, 0.2396], ["C", 0.5, 0.3333, 0.2396], ["C", 0.6667, 0.6667, 0.2396], ["C", 0.8333, 0.0, 0.2396], ["C", 0.6667, 0.1667, 0.2396], ["C", 0.8333, 0.5, 0.2396], ["C", 0.0, 0.8333, 0.2396], ["C", 0.0, 0.3333, 0.2396], ["H", 0.1667, 0.6667, 0.2635], ["H", 0.3333, 0.0, 0.2635], ["H", 0.1667, 0.1667, 0.2635], ["H", 0.3333, 0.5, 0.2635], ["H", 0.5, 0.8333, 0.2635], ["H", 0.5, 0.3333, 0.2635], ["H", 0.6667, 0.6667, 0.2635], ["H", 0.8333, 0.0, 0.2635], ["H", 0.6667, 0.1667, 0.2635], ["H", 0.8333, 0.5, 0.2635], ["H", 0.0, 0.8333, 0.2635], ["H", 0.0, 0.3333, 0.2635], ["Ti", 0.8043, 0.8297, 0.7212], ["O", 0.4224, 0.8904, 0.8607], ["O", 0.6837, 0.7952, 0.8645], ["O", 0.5217, 0.5024, 0.6506], ["Mg", 0.7796, 0.2755, 0.8817], ["Ti", 0.4429, 0.7058, 0.7291], ["O", 0.0416, 0.702, 0.7607], ["O", 0.3346, 0.1581, 0.9625], ["Ti", 0.2625, 0.843, 0.8434], ["O", 0.6226, 0.8192, 0.748], ["O", 0.113, 0.6641, 0.8624], ["O", 0.3975, 0.5134, 0.7267], ["O", 0.0591, 0.2682, 0.6943], ["O", 0.4337, 0.296, 0.7682], ["Mg", 0.3364, 0.5073, 0.9449], ["O", 0.1335, 0.9189, 0.8554], ["O", 0.1362, 0.1272, 0.8041], ["O", 0.9361, 0.3925, 0.7378], ["O", 0.3149, 0.1635, 0.6495], ["Ti", 0.6624, 0.4997, 0.9353], ["O", 0.9908, 0.5019, 0.9639], ["O", 0.1613, 0.8239, 0.9641], ["O", 0.2745, 0.0005, 0.7645], ["O", 0.2218, 0.4943, 0.8471], ["Ti", 0.6458, 0.6659, 0.832], ["O", 0.6066, 0.2615, 0.859], ["O", 0.362, 0.2474, 0.833], ["Mg", 0.1425, 0.8857, 0.7334], ["O", 0.496, 0.995, 0.6524], ["Mg", 0.5021, 0.1744, 0.9364], ["Ti", 0.4805, 0.3218, 0.8673], ["O", 0.9939, 0.8323, 0.9176], ["O", 0.2217, 0.6425, 0.7044], ["O", 0.0039, 0.0939, 0.8604], ["O", 0.5881, 0.9968, 0.7924], ["O", 0.5119, 0.8505, 0.9173], ["Mg", 0.1635, 0.4816, 0.6734], ["O", 0.7499, 0.115, 0.8538], ["O", 0.6809, 0.6736, 0.9194], ["O", 0.1586, 0.6806, 0.9174], ["O", 0.6697, 0.8565, 0.6498], ["O", 0.6598, 0.3501, 0.963], ["Ti", 0.1603, 0.5359, 0.8835], ["Mg", 0.8198, 0.3338, 0.6692], ["Mg", 0.8929, 0.1942, 0.7227], ["O", 0.7448, 0.4869, 0.7588], ["O", 0.5441, 0.3589, 0.9113], ["Mg", 0.9985, 0.7442, 0.8791], ["O", 0.159, 0.3479, 0.962], ["O", 0.8823, 0.1175, 0.766], ["O", 0.7964, 0.9902, 0.704], ["O", 0.4979, 0.846, 0.6977], ["O", 0.9843, 0.8725, 0.7084], ["O", 0.4877, 0.6347, 0.8097], ["Ti", 0.8644, 0.6569, 0.7759], ["O", 0.5444, 0.3549, 0.7066], ["Ti", 0.8117, 0.9901, 0.8543], ["Ti", 0.6584, 0.5115, 0.6775], ["Ti", 0.7665, 0.3815, 0.7272], ["O", 0.8104, 0.9779, 0.9131], ["Ti", 0.0783, 0.232, 0.7799], ["O", 0.7777, 0.9102, 0.8153], ["O", 0.323, 0.5582, 0.9036], ["O", 0.0009, 0.4762, 0.6501], ["O", 0.7158, 0.2023, 0.7051], ["O", 0.336, 0.6774, 0.9639], ["O", 0.2985, 0.9403, 0.7015], ["O", 0.264, 0.7297, 0.8109], ["O", 0.3192, 0.6634, 0.6499], ["Ti", 0.3436, 0.8316, 0.9338], ["Mg", 0.1742, 0.0005, 0.9388], ["O", 0.0147, 0.012, 0.6507], ["Ti", 0.1814, 0.1112, 0.8532], ["Mg", 0.9838, 0.3298, 0.9414], ["Ti", 0.3813, 0.3363, 0.7319], ["O", 0.693, 0.8543, 0.9639], ["O", 0.3348, 0.7201, 0.7572], ["Mg", 0.9986, 0.8247, 0.6675], ["O", 0.8393, 0.667, 0.9642], ["O", 0.8302, 0.1615, 0.9634], ["Mg", 0.5592, 0.073, 0.8366], ["O", 0.5563, 0.5185, 0.8595], ["O", 0.8502, 0.5465, 0.9133], ["Ti", 0.29, 0.5732, 0.8115], ["O", 0.2893, 0.192, 0.8857], ["O", 0.506, 0.5019, 0.9627], ["O", 0.8068, 0.1535, 0.6502], ["O", 0.1767, 0.2462, 0.7491], ["Ti", 0.9976, 0.6535, 0.9388], ["O", 0.9965, 0.9848, 0.9629], ["O", 0.6747, 0.1591, 0.9165], ["Ti", 0.3154, 0.1393, 0.7919], ["Ti", 0.6759, 0.0133, 0.9349], ["Ti", 0.1443, 0.185, 0.6742], ["Mg", 0.5324, 0.6951, 0.8945], ["Ti", 0.716, 0.9496, 0.78], ["O", 0.1662, 0.8175, 0.6506], ["Ti", 0.6691, 0.9873, 0.6752], ["O", 0.657, 0.3399, 0.6502], ["O", 0.5074, 0.9964, 0.9633], ["O", 0.8235, 0.4979, 0.6954], ["Ti", 0.8353, 0.848, 0.9355], ["O", 0.8244, 0.6612, 0.6502], ["O", 0.1529, 0.4328, 0.786], ["Mg", 0.1191, 0.5716, 0.7483], ["O", 0.1933, 0.3413, 0.6476], ["O", 0.9946, 0.3806, 0.8976], ["O", 0.3672, 0.0197, 0.8166], ["O", 0.6856, 0.6651, 0.702], ["Mg", 0.4241, 0.1479, 0.6832], ["O", 0.8448, 0.8047, 0.7607], ["O", 0.7962, 0.6506, 0.816], ["Mg", 0.3728, 0.8949, 0.7813], ["O", 0.3366, 0.9813, 0.9195], ["O", 0.2693, 0.1912, 0.7034], ["Ti", 0.3125, 0.806, 0.6799]]}, "definitions": "The barrier for holes is the channel's valence edge less the insulator's, and that for electrons is the insulator's conduction edge less the channel's. By our own rule, the glass's valence edge passes over one filled level for every 20 anions, which in oxides usually puts it 0.2 to 0.7 eV under the highest, and with nitrogen can put it further. Its conduction edge passes over up to as many empty levels that are spread over fewer than ten atoms.", "run_times": ["r²SCAN and HSE06 on the channel's crystal (8 atoms): 8 s on 16 vCPUs (Intel Xeon).", "melt, quench and vibrations of the glass with PET-MAD, 6 runs (112 atoms): 1,407 to 3,600 s each on 4 vCPUs (AMD EPYC, Intel Xeon).", "r²SCAN relaxation of the glass in the DFT code, 6 runs (112 atoms): 219 to 742 s each on 16 vCPUs (AMD EPYC, Intel Xeon).", "levels of the glass in the DFT code, once with HSE06 and twice with dielectric-dependent PBE0, 6 runs (112 atoms): 302 to 437 s each on 16 vCPUs (AMD EPYC).", "melt and quench of the insulator on the channel with PET-MAD, 10 runs (284 atoms): 1,394 to 3,606 s each on 16 vCPUs (AMD EPYC).", "r²SCAN relaxation of the stack in the DFT code, 10 runs (380 atoms): 196 to 665 s each on 16 vCPUs (AMD EPYC, Intel Xeon)."]}